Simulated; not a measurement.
{"formula": "KCuS", "space_group": "Pnma", "property": "point defect", "of": {"defect": "N on S's site"}, "method": {"name": "r²SCAN+rVV10 supercell at one k-point, searched from several starting structures in PBEsol, corrected for its size, and set against HSE06's band edges", "program": "VASP 6.6.1, with our DFT code for the band edges and the permittivity, and pydefect 0.10.1 for the correction", "known_error": "Twenty-four acceptors' levels were 0.26 eV from measured ones on average, and mostly too deep; formation energies were 0.5 eV off for Schottky and Frenkel pairs, nearly all in halides, and a like calculation of neutral oxygen vacancies was 0.8 eV off."}, "notes": ["Charges from +1 to −1 were calculated, in a supercell of 48 atoms whose images lie 12.1 Å apart. There, at one mean-value k-point, away from Γ, VASP relaxed eight defect structures with PBEsol, and then, with r²SCAN+rVV10, the best at each charge that the defect held. A relaxation stops, often at its first step in the second functional, once it is predicted to gain under 4 meV more in the first or 8 meV in the second, and that gain is counted. One that runs out of steps may have up to 50 meV left. The size correction (after Kumagai and Oba) uses a static permittivity of 5.1 to 6.7 by axis.", "N₂ is taken as no richer than at 1000 K and 1 bar, and all else is at 0 K.", "The remaining notes are on the crystal's structure and ground state.", "A real form can lie above another if it is made at high pressure or temperature. DFT can also misrank two forms, as r²SCAN puts rutile above anatase, and hcp Co above bcc.", "r²SCAN+rVV10 puts Cu's and Ag's filled d levels too high, so such a compound's gap is typically 0.6 to 1.1 eV too narrow, and can close."], "caution": "Some of these results are doubtful; see the notes after them.", "values": {"host_band_gap_eV": 2.94, "stable_charges": [1, 0, -1], "transition_levels": [{"charges": "+1/0", "above_valence_band_eV": 0.14, "below_conduction_band_eV": 2.8}, {"charges": "0/-1", "above_valence_band_eV": 1.89, "below_conduction_band_eV": 1.05}], "formation_energy_with_fermi_level_at_valence_band_top_eV": {"+1": 2.89, "0": 3.03, "-1": 4.92}, "formation_energy_with_fermi_level_in_mid_gap_eV": 3.03, "growth_for_these_energies": {"favours_the_defect": "most", "chemical_potentials_from_elements_at_0_K_eV": {"N": -1.03, "S": -1.24}, "in_equilibrium_with": ["the phases into which the crystal would decompose, in its place", "elemental Cu", "N₂ gas at 1000 K and 1 bar", "solid K₃Cu₄S₄ from the Materials Project", "solid K₃CuS₂ (structure by analogy)"]}, "unpaired_electrons": {"+1": 0, "0": 1, "-1": 0}, "capture_of_a_carrier": {"charge_before": -1, "captures": "hole", "zero_phonon_line_eV": 1.89, "relaxation_energy_eV": 0.34, "mean_phonon_energy_meV": 28, "huang_rhys_factor": 12.4, "classical_barrier_to_nonradiative_capture_eV": 1.75, "emission_peak_if_radiative_eV": 1.55, "emission_width_at_300_K_eV": 0.33}}, "structure": {"cell": {"a": 10.629, "b": 5.224, "c": 6.179}, "sites": [["K", "4c", 0.1556, 0.25, 0.4791], ["Cu", "4a", 0, 0, 0], ["S", "4c", 0.4114, 0.25, 0.7278]], "relaxed_in": "r²SCAN+rVV10", "starting_structure": "a calculated one from the Materials Project"}, "ground_state": {"method": "r²SCAN+rVV10", "program": "our DFT code", "energy_above_hull_meV_per_atom": 24, "magnetic_order": "none"}, "notes_on_the_results": {"notes": ["Aligned by the mean electrostatic potential, HSE06's valence-band top lies 0.70 eV below r²SCAN+rVV10's, and its conduction-band bottom 0.34 eV above r²SCAN+rVV10's, whose gap is 1.90 eV with the supercell's settings. Unless it is said below, a deep level stays put while those edges move, so its depth changes by that edge's shift.", "At a charge of −1, it has 2 Cu at 1.83 Å, where S had 2 Cu at 2.14 Å, and lies 0.3 Å off the site. At a charge of 0, with one unpaired electron and 54% of the atoms' spin on one N, it has 2 Cu at 1.82 Å, where S had 2 Cu at 2.14 Å, and lies 0.3 Å off the site. At a charge of +1, it has 2 Cu at 1.80 Å, where S had 2 Cu at 2.14 Å, and lies 0.3 Å off the site.", "These energies put the crystal 24 meV per atom above its competing phases of other formulas, which is within the functional's error, so it is taken as level with them, which narrows the chemical potentials' range or fixes them.", "At a charge of −1 the defect can capture a hole from the valence-band top, which frees 1.89 eV. The atoms then move, by 2.1 amu^½ Å in mass-weighted distance, and give 0.34 eV to phonons, so the emission peaks at 1.55 eV. Of that relaxation, 0.18 eV is the correction for the cell's size, mostly for the ions' polarisation beyond it. The motion and its forces are only those within the cell. By the forces that set off that motion, the phonons' mean energy is 28 meV, and so the Huang–Rhys factor is 12. That makes the band 0.23 eV wide at half its height in the cold, and 0.33 eV at 300 K. The two states' parabolas cross 1.7 eV up, which is the classical barrier to capture without light. Any error in HSE06's gap passes into these energies. Stiff modes rule the phonons' mean energy, so the Huang–Rhys factor is a lower bound. In our tests in GaN, this method's emission peaks were 0.15 to 0.9 eV too low.", "The level (+1/0) lies inside r²SCAN's own valence band, and would leave the gap if it moved with that edge to HSE06's. Only the nearest neighbours are listed, so longer bonds may be left out. HSE06 often makes so wide a gap too narrow, by a few tenths of an eV or, in the widest, by over 2 eV, so levels may lie further from one edge or both than is given, and one just inside the true gap may be missed. The edges' error also passes into the formation energies of charged states, and of those with a shallow or localised carrier.", "The remaining notes are on the crystal's structure and ground state.", "Another structure of this formula, one from Alexandria in space group Cmcm, lies 12 meV per atom below the crystal."]}, "run_times": {"this_property": ["Our DFT code, r²SCAN single point, 2 runs (12 atoms): 11 s (36 k-points) and 14 s (108 k-points) on 4 vCPUs (AMD EPYC).", "Our DFT code, r²SCAN single point with band energies (12 atoms, 36 k-points, bands at 67 k-points): 7 s on 16 vCPUs (AMD EPYC).", "Our DFT code, r²SCAN single point with band energies (12 atoms, 36 k-points, bands at 15 k-points): 12 s on 4 vCPUs (AMD EPYC).", "Our DFT code, HSE06 single point with band energies (12 atoms, 32 k-points, bands at 1 k-point): 89 s on 16 vCPUs (AMD EPYC).", "Our DFT code, r²SCAN single point with band energies (12 atoms, 64 k-points, bands at 4 k-points): 13 s on 4 vCPUs (AMD EPYC).", "Our DFT code, r²SCAN DFPT Γ-point phonons, permittivity and Born charges with their ground state (12 atoms, 48 k-points, further k-points of its own for the field's response): 76 s on 16 vCPUs (AMD EPYC).", "pydefect, finite-size charge corrections, 15 runs: 2 to 4 s each on 4 vCPUs, summing to 38 s.", "Its runs, timed or not, include those on the perfect crystal, and any on an element, but not those behind its hull of competing phases."]}}